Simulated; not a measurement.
{"formula": "Ta2NbRh9", "space_group": "P4/mmm", "property": "Bader charges", "method": {"name": "r²SCAN, with Bader's analysis of the density", "program": "our DFT code", "known_error": "In our tests on over 100 crystals, our DFT code's and VASP's mean charges of an element differed by 0.01 e in the median, and by about 0.3 e at most, in perchlorates, where our DFT code's match a calculation with all the electrons."}, "notes": ["A Bader charge is not an oxidation state: in a salt it's usually smaller, and in an alloy it also counts how the atoms share the space.", "Our own script averages the atoms' charges, and gives any maximum of the density on a bond between two like atoms of a non-metal or metalloid to those atoms.", "Electrons between the atoms, as in an electride, count as an atom's unless the density has a maximum there.", "The values leave out spin–orbit coupling."], "structure": {"cell": {"a": 3.865, "c": 11.591}, "sites": [["Ta", "2g", 0, 0, 0.3334], ["Nb", "1a", 0, 0, 0], ["Rh", "1c", 0.5, 0.5, 0], ["Rh", "2e", 0, 0.5, 0.5], ["Rh", "2h", 0.5, 0.5, 0.3335], ["Rh", "4i", 0, 0.5, 0.167]], "relaxed_in": "r²SCAN", "starting_structure": "a calculated one from the Alexandria database"}, "values": {"mean_charges_e": {"Ta": 1.59, "Nb": 1.5, "Rh": -0.52}, "mean_basin_volumes_Å3": {"Ta": 12.1, "Nb": 11.9, "Rh": 15.2}}, "ground_state": {"method": "r²SCAN", "program": "our DFT code", "energy_above_hull_meV_per_atom": 2, "magnetic_order": "none"}, "repeats": [{"of": "Bader's analysis", "report": ["The program critic2 divided VASP's r²SCAN density of our DFT code's structure among the atoms by Bader's method.", "Bader charges, in e, as each element's mean: Ta +1.57, Nb +1.47 and Rh −0.51."]}], "run_times": {"this_property": ["Our DFT code, r²SCAN single point with Bader charges (12 atoms, 486 k-points): 38 s on 4 vCPUs (AMD EPYC)."]}}